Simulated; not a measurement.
{"formula": "Ag5ScSe4", "space_group": "C2/m", "property": "Bader charges", "method": {"name": "r²SCAN, with Bader's analysis of the density", "program": "our DFT code", "known_error": "In our tests on over 100 crystals, our DFT code's and VASP's mean charges of an element differed by 0.01 e in the median, and by about 0.3 e at most, in perchlorates, where our DFT code's match a calculation with all the electrons."}, "notes": ["Sites are numbered by element in the order of the structure's list, and are given only where an element's atoms differ by 0.05 e or more.", "A Bader charge is not an oxidation state: in a salt it's usually smaller, and in an alloy it also counts how the atoms share the space.", "Our own script averages the atoms' charges, and gives any maximum of the density on a bond between two like atoms of a non-metal or metalloid to those atoms.", "Electrons between the atoms, as in an electride, count as an atom's unless the density has a maximum there.", "The remaining notes are on the crystal's structure and ground state.", "r²SCAN puts Cu's and Ag's filled d levels too high, so such a compound's gap is typically 0.6 to 1.1 eV too narrow, and can close."], "values": {"mean_charges_e": {"Ag": 0.32, "Sc": 1.79, "Se": -0.84}, "charges_of_unlike_sites_e": {"Ag1": 0.4, "Ag2": 0.26, "Ag3": 0.33, "Se1": -0.78, "Se2": -0.9}, "mean_basin_volumes_Å3": {"Ag": 19.2, "Sc": 11.1, "Se": 26.3}}, "structure": {"cell": {"a": 16.426, "b": 3.983, "c": 6.654, "beta": 102.7}, "sites": [["Ag", "2a", 0, 0, 0], ["Ag", "4i", 0.2997, 0, 0.4084], ["Ag", "4i", 0.3055, 0, 0.8489], ["Sc", "2c", 0, 0, 0.5], ["Se", "4i", 0.1441, 0, 0.8166], ["Se", "4i", 0.4421, 0, 0.7108]], "relaxed_in": "r²SCAN", "starting_structure": "a calculated one from the Alexandria database"}, "ground_state": {"method": "r²SCAN", "program": "our DFT code", "energy_above_hull_meV_per_atom": 63, "magnetic_order": "none"}, "run_times": {"this_property": ["Our DFT code, r²SCAN single point with Bader charges (10 atoms, 441 k-points): 17 s on 16 vCPUs (AMD EPYC)."]}}